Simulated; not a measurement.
{"formula": "Sr2Rh2Cu", "space_group": "Immm", "property": "orbital make-up of the electronic states", "method": {"name": "r²SCAN, with Löwdin's projections of the states", "program": "our DFT code", "known_error": "In our tests on 61 crystals, our DFT code and VASP agreed within 0.05 eV on a centre and 1 point on a share nine times in ten, but another choice of orbitals often changes a share by 10 to 60% of itself, and typically moves a centre by 0.1 eV, or by 0.3 for an early metal's d and 0.7 for a metal's p."}, "notes": ["Our DFT code projects the states on free atoms' orbitals, made orthogonal by Löwdin's method, and our own script averages over energy, so counts and shares are approximate.", "A shell's centre is the mean energy of the middle 80% of its filled states, over all its element's atoms, and its marks are the means around their 10% and 90% points. Its count includes its share of the bonds, so a formally empty shell has one too.", "Energies are from the Fermi level, and states are counted down to −12 eV. A shell may have gaps between its marks, so its centre is a mean and needn't be a level. Weight in a distant band can pull a mark far out, and the centre too.", "Densities of states are of both spins, and are converged to about 5%, except beside narrow peaks and in dips. Those at the Fermi level are averaged over about 0.1 eV, so beside a steep edge they take in its tail.", "The rest of the states lies in shells that aren't named, such as most elements' outer s, or in no orbital, as between the atoms. Most metals' empty p shells aren't projected on, so their neighbours' counts and shares take in part of that weight.", "The empty d shell of Sr is projected on for the shares, and not for the counts.", "The d shell of Sr is wide enough to take in part of the neighbours' states, so its weight at the Fermi level can be too high.", "The remaining notes are on the crystal's structure and ground state.", "r²SCAN can give a metal moments that are too large, or that the real one lacks, and can choose the wrong order."], "caution": "The crystal's structure or ground state is in some doubt; see the notes after the results.", "values": {"filled_shells": {"Rh 4d": {"electrons_per_atom": 8.7, "centre_eV": -2.08, "lower_mark_eV": -3.6, "upper_mark_eV": -0.8}, "Cu 3d": {"electrons_per_atom": 9.8, "centre_eV": -2.7, "lower_mark_eV": -3.4, "upper_mark_eV": -1.5}}, "states_at_the_fermi_level_per_eV_per_atom": 0.43, "mean_states_per_eV_per_atom_in_ranges_from_the_fermi_level": {"−1.5 to 0 eV": 1.02, "−0.3 to 0 eV": 0.46, "0 to 0.3 eV": 0.54, "0 to 1.5 eV": 0.56}, "shares_at_the_fermi_level_percent": {"Rh 4d": 47, "Sr 4d": 26, "Cu 3d": 8, "the rest": 19}, "states_at_the_fermi_level_per_eV_per_atom_of_its_element": {"Sr 4d": 0.28, "Rh 4d": 0.51, "Cu 3d": 0.17}}, "structure": {"cell": {"a": 4.464, "b": 5.271, "c": 9.416}, "sites": [["Sr", "4i", 0, 0, 0.306], ["Rh", "4g", 0, 0.2536, 0], ["Cu", "2b", 0, 0.5, 0.5]], "relaxed_in": "r²SCAN", "starting_structure": "a calculated one from the Alexandria database"}, "ground_state": {"method": "r²SCAN", "program": "our DFT code", "energy_above_hull_meV_per_atom": 20, "magnetic_order": "antiferromagnetic"}, "notes_on_the_results": {"notes": ["Within 1.5 eV of the Fermi level the density of states, per eV and atom and averaged over about 0.1 eV, is highest (2.19) at −1.35 eV. Within 1.5 eV of the Fermi level it is lowest (0.42) at +0.70 eV.", "The remaining notes are on the crystal's structure and ground state.", "The ground state leaves out spin–orbit coupling, which is strong on Rh, and can change or remove the moments, and with them the order and any gap."]}, "run_times": {"this_property": ["Our DFT code, r²SCAN single point with density of states, 2 runs (10 atoms, 8×8×8 k-mesh, 14×14×14 k-mesh for the density of states, spin-polarised): 3.1 to 3.6 min each on 16 vCPUs (AMD EPYC).", "Of these, the runs added for the analysis of the shells (methods run: r²SCAN) used 58 vCPU-minutes.", "Of these, the runs added for the analysis of the Fermi level (methods run: r²SCAN) used 50 vCPU-minutes.", "A calculation may also rest on runs that weren't added for it."]}}